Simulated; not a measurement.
{"formula": "Ca5Mg2", "space_group": "R-3m", "property": "orbital make-up of the electronic states", "method": {"name": "r²SCAN, with Löwdin's projections of the states", "program": "our DFT code", "known_error": "In our tests on 61 crystals, our DFT code and VASP agreed within 0.05 eV on a centre and 1 point on a share nine times in ten, but another choice of orbitals often changes a share by 10 to 60% of itself, and typically moves a centre by 0.1 eV, or by 0.3 for an early metal's d and 0.7 for a metal's p."}, "notes": ["Our DFT code projects the states on free atoms' orbitals, made orthogonal by Löwdin's method, and our own script averages over energy, so counts and shares are approximate.", "Densities of states are of both spins, and are converged to about 5%, except beside narrow peaks and in dips. Those at the Fermi level are averaged over about 0.1 eV, so beside a steep edge they take in its tail.", "The rest of the states lies in shells that aren't named, such as most elements' outer s, or in no orbital, as between the atoms. Most metals' empty p shells aren't projected on, so their neighbours' counts and shares take in part of that weight.", "The empty d shell of Ca is projected on for the shares, and not for the counts.", "The d shell of Ca is wide enough to take in part of the neighbours' states, so its weight at the Fermi level can be too high."], "values": {"states_at_the_fermi_level_per_eV_per_atom": 0.89, "mean_states_per_eV_per_atom_in_ranges_from_the_fermi_level": {"−1.5 to 0 eV": 0.68, "−0.3 to 0 eV": 0.93, "0 to 0.3 eV": 1.06, "0 to 1.5 eV": 1.04}, "shares_at_the_fermi_level_percent": {"Ca 3d": 63, "the rest": 37}, "states_at_the_fermi_level_per_eV_per_atom_of_its_element": {"Ca 3d": 0.79}}, "structure": {"cell": {"a": 5.87, "c": 25.391}, "sites": [["Ca", "3a", 0, 0, 0], ["Ca", "6c", 0, 0, 0.1456], ["Ca", "6c", 0, 0, 0.4164], ["Mg", "6c", 0, 0, 0.2793]], "relaxed_in": "r²SCAN", "starting_structure": "a calculated one from the Alexandria database"}, "ground_state": {"method": "r²SCAN", "program": "our DFT code", "energy_above_hull_meV_per_atom": 40, "magnetic_order": "none"}, "notes_on_the_results": {"notes": ["This analysis names no shell of its elements.", "Within 1.5 eV of the Fermi level the density of states, per eV and atom and averaged over about 0.1 eV, is highest (1.33) at +1.40 eV. Within 1.5 eV of the Fermi level it is lowest (0.48) at −1.45 eV."]}, "run_times": {"this_property": ["Our DFT code, r²SCAN single point with density of states (7 atoms, 7×7×7 k-mesh, 13×13×13 k-mesh for the density of states): 20 s on 16 vCPUs (AMD EPYC)."]}}